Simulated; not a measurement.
{"conductor": "Rh (fcc)", "boundary": "Σ3 (11-1)/(-1-15)[1-10] asymmetric tilt boundary", "disorientation_deg": 60.0, "series": ["The resistance of grain boundaries in Rh (fcc): the misorientation of the (111) twin, on other planes through [1-10]", "The resistance of the Σ3 (11-1)/(-1-15)[1-10] asymmetric tilt boundary in cubic conductors"], "method": "Landauer transmission at zero bias between two semi-infinite perfect crystals, from plane-wave PAW DFT in our DFT code, in r²SCAN, PBEsol and LAK (the meta-GGA of Lebeda, Aschebrock and Kümmel), all on one structure. The junction's potential comes from a slab of 70 atoms, with about 15 Å or more of each crystal, k-points that span 38 Å or more, a Gaussian smearing of 0.1 eV and no search for lower electronic states. The program then solved that slab again with Fermi–Dirac occupations at 300 K, on k-points that it chose for an error of 1% in the resistance (345 inequivalent ones in r²SCAN, where the table of runs counts the first run's). Each crystal's potential comes from a bulk run of its own. The plane waves fade out smoothly around 450 eV in r²SCAN, 360 eV in PBEsol and 570 eV in LAK. The conductance per area, G, is averaged over the electrons' energies at 300 K, with the atoms at rest, and is summed over 598 inequivalent k-points in r²SCAN, which the program refined. With G₁ and G₂ the perfect crystals' ballistic conductances, the specific resistance is 1/G − (1/G₁ + 1/G₂)/2, a formula that takes the arriving electrons' directions to be randomised. 1 fΩ m² is 10⁻¹⁵ Ω m².", "structure_found_by": "The clean boundary is flat, ordered and at 0 K. 9,865 trials on interatomic potentials, ranked by the learned potential PET-MAD, proposed its forms. r²SCAN relaxed the best in a periodic bicrystal, whose boundaries are about 14 Å apart, and this is the lowest that ended soundly, or the simplest that ties with it. It was then set between two perfect crystals at r²SCAN's lattice, which were held at the offset of that bicrystal's grains, and r²SCAN relaxed the 21 Å between them again, in a slab with about 7 Å or more of each.", "tests": "On 15 ordered grain boundaries in 11 conductors, 25 Å of each crystal in the slab changed the resistance by at most 0.5%. Relaxing a region about 10 Å thicker around each of those boundaries changed its resistance by at most 2%. As a second code, SIESTA with TBtrans repeated 200 of our smaller ordered boundaries in PBEsol, on the same structures and by the same formula. Of those, 95 had a guest, and 183 were drawn at random. It gave no result on 2 more. Our DFT code's whole resistance differed from SIESTA's by a median 1.3%, and by at most 20%.", "lab_check": "This method missed its lab check. As a share of what measured polycrystals show for each boundary crossed, which is itself uncertain by up to twofold, the median resistance of clean coincidence boundaries was about 90% in Al, 20% in Cu and 20% in Ni. Against less certain measurements it was about 50% in Au and 80% in Mo. Aluminium's coherent twin resisted 9 times as much as in its one measurement, in each of two programs. Earlier studies by this method missed too, as real boundaries in bulk metals resisted more than the calculated ones.", "results": {"r²SCAN": {"specific_resistance_fOhm_m2": 0.344, "conductance_per_fOhm_m2": 1.282, "perfect_crystal's_ballistic_conductance_per_fOhm_m2": {"lower grain": 2.21, "upper grain": 2.37}, "percent_of_channels_reflected": {"lower grain": 42.1, "upper grain": 46.0}, "percent_that_must_reflect_for_want_of_a_channel_at_the_same_wavevector_of_this_cell": {"lower grain": 7.0, "upper grain": 13.0}, "program's_estimate_of_the_k_sum's_error_in_the_conductance_percent": 0.7}, "PBEsol": {"specific_resistance_fOhm_m2": 0.355, "conductance_per_fOhm_m2": 1.26, "perfect_crystal's_ballistic_conductance_per_fOhm_m2": {"lower grain": 2.2, "upper grain": 2.36}, "percent_of_channels_reflected": {"lower grain": 42.8, "upper grain": 46.6}, "percent_that_must_reflect_for_want_of_a_channel_at_the_same_wavevector_of_this_cell": {"lower grain": 6.0, "upper grain": 13.0}, "program's_estimate_of_the_k_sum's_error_in_the_conductance_percent": 0.7}, "LAK": {"specific_resistance_fOhm_m2": 0.329, "conductance_per_fOhm_m2": 1.312, "perfect_crystal's_ballistic_conductance_per_fOhm_m2": {"lower grain": 2.24, "upper grain": 2.39}, "percent_of_channels_reflected": {"lower grain": 41.3, "upper grain": 45.1}, "percent_that_must_reflect_for_want_of_a_channel_at_the_same_wavevector_of_this_cell": {"lower grain": 7.0, "upper grain": 13.0}, "program's_estimate_of_the_k_sum's_error_in_the_conductance_percent": 0.6}}, "range_across_methods_as_percent_of_their_mean": 7.5, "resistivity_that_one_such_boundary_across_a_line_every_10_nm_would_add_uOhm_cm": {"r²SCAN": 3.44, "PBEsol": 3.55, "LAK": 3.29}, "copper_calculated_likewise": {"boundary": "Σ3 (11-1)/(-1-15)[1-10] asymmetric tilt boundary", "specific_resistance_fOhm_m2": {"r²SCAN": 0.12, "PBEsol": 0.12, "LAK": 0.122}, "this_boundary's_over_that": {"r²SCAN": 2.9, "PBEsol": 3.0, "LAK": 2.7}}, "the_boundary": {"about": "In r²SCAN, for the clean boundary in the periodic bicrystal. A bond joins atoms within 3.24 Å. An atom is disturbed if its neighbours lie, as a root mean square, over a tenth of the shortest bond from their places in either grain.", "lattice_constants_A": [3.801, 3.801, 3.801], "energy_J_m2": 1.271, "excess_volume_A3_per_A2": 0.23, "repeat's_area_A2": 18.8, "the_boundary's_plane_is": "no mirror or glide plane", "disturbed_atoms_per_nm2": 32.0, "net_bonds_missing_per_nm2": 21.3, "shortest_distances_A": {"bicrystal": {"Rh–Rh": 2.49}, "bulk": {"Rh–Rh": 2.69}}}, "its_electrons": {"method": "r²SCAN", "percent_reflected_at_0.15_eV_below_the_Fermi_level_at_it_and_0.15_eV_above": [44, 44, 45], "least_and_most_Bader_charge_e": {"between_the_crystals": {"Rh": [-0.03, 0.02]}, "in_the_lower_crystal": {"Rh": 0.0}}}, "structure": {"repeat_in_the_plane_A": [[2.6874, 0.0, 0.0], [1.3437, 6.9822, 0.0]], "lower_crystal": {"fills_the_heights_below_A": 3.182, "vectors_A": [[-1.3437, -2.3274, 0.0], [1.3437, -2.3274, 0.0], [0.0, -1.5516, 2.1943]], "atoms_A": [["Rh", 0.672, 3.491, 6.473]]}, "atoms_between_A": [["Rh", 3.359, 5.041, 4.291], ["Rh", 2.016, 2.714, 4.279], ["Rh", 0.672, 0.384, 4.283], ["Rh", 2.016, 1.157, 6.472], ["Rh", 0.672, 3.488, 6.471], ["Rh", 2.016, 5.819, 6.493], ["Rh", 0.672, 1.934, 8.648], ["Rh", 2.016, 4.256, 8.671], ["Rh", 3.359, 6.6, 8.7], ["Rh", 2.016, 2.681, 10.841], ["Rh", 3.359, 5.029, 10.846], ["Rh", 0.672, 0.402, 10.896], ["Rh", 2.016, 5.824, 12.993], ["Rh", 0.672, 3.431, 12.999], ["Rh", 2.016, 1.137, 13.207], ["Rh", 2.016, 4.371, 15.017], ["Rh", 0.672, 0.037, 15.393], ["Rh", 0.672, 2.526, 16.154], ["Rh", 3.359, 5.259, 17.03], ["Rh", 2.016, 0.8, 17.657], ["Rh", 2.016, 3.373, 18.378], ["Rh", 2.016, 5.988, 19.19], ["Rh", 0.672, 1.573, 19.864], ["Rh", 3.359, 4.147, 20.576], ["Rh", 3.359, 6.75, 21.354], ["Rh", 2.016, 2.353, 22.059], ["Rh", 2.016, 4.931, 22.788], ["Rh", 0.672, 0.542, 23.532]], "upper_crystal": {"fills_the_heights_above_A": 23.891, "vectors_A": [[2.6874, 0.0, 0.0], [1.3437, 6.9822, 0.0], [0.0, 2.586, 0.7314]], "atoms_A": [["Rh", 0.672, 4.164, 20.6]]}}, "run_times": ["r²SCAN relaxation between two leads, in our DFT code (47 atoms): 66 s on 16 vCPUs (AMD EPYC).", "r²SCAN transmission in our DFT code (70 atoms): 11,433 s on 32 vCPUs (AMD EPYC).", "PBEsol transmission in our DFT code (70 atoms): 4,613 s on 32 vCPUs (AMD EPYC).", "LAK transmission in our DFT code (70 atoms): 18,510 s on 32 vCPUs (AMD EPYC)."]}